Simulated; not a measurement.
{"formula": "NaGaSi3O8", "space_group": "P-1", "property": "relaxed structure and formation energy", "method": {"name": "r²SCAN", "program": "dft", "known_error": "On oxides and halides in our tests, it missed measured formation enthalpies by 0.07 eV per atom and volumes by 1% on average. Its competing phases and elements may have used any of our builds. Put on one zero, their energies agreed within 0.13 meV per atom in nine of ten, but about one magnetic run in fifty ended in another state."}, "notes": ["A learned potential took the relaxation's first steps, and DFT finished it. No distortion of lower symmetry was looked for, except any that an order of spins or orbitals brings, so the crystal may be unstable against one.", "The hull is built from a list of measured and predicted phases of these elements, in the same method. Most of those were relaxed by a learned potential and then loosely by DFT, which in a few left the potential's cell as it was.", "A label such as Si1 counts that element's sites, in the structure's order.", "The formation energy is relative to bcc Na, α-Ga, diamond Si and O₂ molecules.", "Our list of phases has no other structure of this formula, so none was compared.", "The gap in r²SCAN is typically 20 to 30% too narrow, by our tests."], "values": {"formation_energy_eV_per_atom": -2.767, "energy_above_hull_meV_per_atom": 1, "cohesive_energy_eV_per_atom": 5.89, "band_gap_eV": 5.28, "gap_is_direct": false, "least_direct_gap_eV": 5.3, "density_g_per_cm3": 3.01, "volume_Å3_per_atom": 12.93, "magnetic_order": "none", "dimensions_of_bonding": 3, "is_polar": false, "nearest_neighbours_Å": {"Si–O": 1.6, "Ga–O": 1.81, "Na–O": 2.37}, "neighbours": {"Na": "7 O at 2.37 to 3.05 Å [1 more O at 3.40 Å]", "Ga": "4 O (1 at 1.81, 2 at 1.83 and 1 at 1.84 Å) [GaO₄ tetrahedron, angles 100 to 120°]", "Si1, Si2 and Si3": "4 O at 1.60 to 1.65 Å [SiO₄ tetrahedron, angles 105 to 114°]", "O1": "1 Si at 1.61 Å, 1 Ga at 1.84 Å (Si–O–Ga 136°) and 2 Na at 2.49 and 2.59 Å", "O2 and O7": "1 Si at 1.60 to 1.61 Å, 1 Ga at 1.83 Å (Si–O–Ga 131 to 134°) and 1 Na at 2.37 to 2.38 Å", "O3 and O4": "2 Si at 1.61 to 1.62 Å (139 to 162° apart)", "O5": "1 Si at 1.61 Å, 1 Ga at 1.81 Å (Si–O–Ga 124°) and 1 Na at 2.82 Å", "O6": "2 Si at 1.63 and 1.65 Å (130° apart) and 1 Na at 2.39 Å", "O8": "2 Si at 1.62 Å (155° apart) and 1 Na at 3.05 Å"}, "shortest_distances_of_other_pairs_Å": {"Si–Si": 2.98, "Ga–Si": 3.02, "Na–Ga": 3.16, "Na–Si": 3.24, "Na–Na": 3.83}, "lowest_mixture_of_other_formulas": [{"formula": "NaGaSi2O6", "space_group": "C2/c", "share_of_atoms": 0.769, "formation_energy_eV_per_atom": -2.693, "structure_is_from": "the Materials Project"}, {"formula": "SiO2", "space_group": "P3_221", "share_of_atoms": 0.231, "formation_energy_eV_per_atom": -3.021, "structure_is_from": "the Materials Project"}], "energy_above_that_mixture_meV_per_atom": 1}, "structure": {"cell": {"a": 7.222, "b": 7.425, "c": 7.787, "alpha": 115.39, "beta": 107.29, "gamma": 100.45}, "sites": [["Na", "2i", 0.1463, 0.2767, 0.249], ["Ga", "2i", 0.2043, 0.8406, 0.18], ["Si", "2i", 0.2424, 0.1797, 0.823], ["Si", "2i", 0.3098, 0.5833, 0.8016], ["Si", "2i", 0.3606, 0.7904, 0.5565], ["O", "2i", 0.0428, 0.1135, 0.8648], ["O", "2i", 0.181, 0.7085, 0.9113], ["O", "2i", 0.2247, 0.3322, 0.7243], ["O", "2i", 0.2666, 0.9702, 0.6609], ["O", "2i", 0.2654, 0.6896, 0.3063], ["O", "2i", 0.2792, 0.5894, 0.5878], ["O", "2i", 0.3897, 0.1149, 0.3302], ["O", "2i", 0.444, 0.3093, 0.0469]], "relaxed_in": "r²SCAN", "before_relaxation": {"source": "a calculated one from the Open Quantum Materials Database", "space_group": "P-1", "cell": {"a": 7.18, "b": 7.416, "c": 7.726, "alpha": 115.74, "beta": 107.19, "gamma": 100.62}, "sites": [["Na", "2i", 0.1451, 0.2707, 0.2461], ["Ga", "2i", 0.2036, 0.8396, 0.1775], ["Si", "2i", 0.2413, 0.1756, 0.8199], ["Si", "2i", 0.3053, 0.5773, 0.7954], ["Si", "2i", 0.36, 0.7835, 0.5497], ["O", "2i", 0.0425, 0.1076, 0.8659], ["O", "2i", 0.1742, 0.7058, 0.9026], ["O", "2i", 0.2166, 0.3233, 0.7146], ["O", "2i", 0.2633, 0.963, 0.6542], ["O", "2i", 0.2673, 0.6807, 0.2952], ["O", "2i", 0.276, 0.5789, 0.5773], ["O", "2i", 0.3875, 0.1188, 0.3307], ["O", "2i", 0.4459, 0.3119, 0.0471]]}}, "notes_on_the_results": {"notes": ["Through its 7 O, Na shares edges with 1 Na, 2 Ga and 2 Si, and corners with 1 Ga and 5 Si. Through its 4 O, Ga shares edges with 2 Na, and corners with 1 Na and 4 Si. Through its 4 O, Si1 shares an edge with 1 Na, and corners with 1 Na, 1 Ga and 3 Si (Si–O–Si 139 to 162°). Through its 4 O, Si2 shares corners with 3 Na, 1 Ga and 3 Si (Si–O–Si 130 to 155°). Through its 4 O, Si3 shares an edge with 1 Na, and corners with 1 Na, 2 Ga and 2 Si (Si–O–Si 130 to 162°).", "No moments survive from a start with parallel spins.", "The band gap is indirect, from a point near k = (0.28, 0.17, −0.37) to Γ. The least direct gap lies at Γ. Here k is in the reciprocal axes of the conventional cell."]}, "run_times": {"relaxation_and_ground_state": ["The learned potential PET-MAD, first guess at the structure, which DFT may not use (26 atoms): 17 s on 4 vCPUs (AMD EPYC).", "r²SCAN single point, 2 runs (26 atoms): 7 s (36 k-points, spin-polarised) and 12 s (5×5×5 k-mesh) on 16 vCPUs (AMD EPYC).", "r²SCAN relaxation (26 atoms, 36 k-points, 5 steps): 10 s on 16 vCPUs (AMD EPYC).", "r²SCAN single point with band energies, 2 runs (26 atoms, 36 k-points): 5 s (bands at 22 k-points) and 15 s (bands at 125 k-points) on 16 vCPUs (AMD EPYC).", "Together these used 14 vCPU-minutes."]}}